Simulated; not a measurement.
{"title": "GeH₄(g) → GeH₃* + H*, at two bonded surface atoms (bare Ga and bare N) on GaN(11-20)", "sort": "dissociative adsorption", "process": "epitaxy on GaN from the vapour, or its doping, pretreatment or contamination", "equation": "GeH₄(g) → GeH₃* + H*", "surface": "GaN(11-20): the unreconstructed a-plane. It is clean. The site is two bonded surface atoms (Ga and N), which are bare. In the equation, * marks a group on the surface.", "molecules": ["germane"], "series": [{"series": "dissociative adsorption, as the reaction changes (crystal: GaN; face: (11-20); cover of the other sites: none; at two bonded surface atoms (bare Ga and bare N))", "what_changes": "the reaction", "here": "GeH₄(g) → GeH₃* + H*"}, {"series": "dissociative adsorption, as the face changes (reaction: GeH₄(g) → GeH₃* + H*; crystal: GaN; cover of the other sites: none)", "what_changes": "the face", "here": "(11-20), at two bonded surface atoms (bare Ga and bare N)"}, {"series": "dissociative adsorption, as the crystal changes (reaction: GeH₄(g) → GeH₃* + H*; face: (11-20); cover of the other sites: none; site: two bonded surface atoms)", "what_changes": "the crystal", "here": "GaN, at two bonded surface atoms (bare Ga and bare N)"}], "method": {"slab": "The slab has 5 atomic layers, and was built at the bulk's r²SCAN+rVV10 lattice constants. Its lowest layer is held, as is the underside's ending of H. The top's reconstruction and cover were chosen, and weren't tested against others. For this record DFT relaxed all but the 32 held atoms of the slab's 96 (Ga₄₀N₄₀H₁₆), in a periodic cell of 11.01 by 10.35 Å at 90° (1.14 nm²) that is 25 Å high. Any DFT that went into making the slab beforehand, as for its lattice constants, was done in our DFT code, another plane-wave PAW code.", "dft": "Plane-wave PAW DFT in VASP 6.6.1, with a cutoff of 500 eV, a 2×2 mesh of k-points shifted from Γ by 0.5 and 0.5 of a step, Gaussian smearing of 0.02 eV and a dipole correction. Each gas is one molecule in a box, at the same cutoff. The PAW datasets are VASP's Ga_d, Ge_d, H_GW and N_GW_new, whose projectors are applied in real space on slabs. Structures were converged on r²SCAN+rVV10's own forces, to 0.03 eV/Å unless a doubt says otherwise, by our optimiser, in which a learned potential only chooses the next point. Each energy is then a single point from a fresh start, with its total moment held at a whole number. Where a closed shell on a slab had orbitals that polarise easily, or a narrow gap, a start with opposed moments was tried too, and a triplet if that won, if the gap was narrow or, in r²SCAN+rVV10, if one atom had filled and empty levels close together. A molecule with a small gap was tried at other total moments. Other methods began from r²SCAN+rVV10's moments, and on a slab kept an open shell's total. The lowest state is given, and that search can miss a lower one. The values in HSE06-D3(BJ), rev-vdW-DF2 and RPBE are such single points on r²SCAN+rVV10's structures, and not those methods' own minima or saddles. RPBE has no dispersion term, so can put a state that dispersion binds, as it does a large adsorbed molecule, far too high. Short launches in RPBE start each run, seed its spins, and print the charges of r²SCAN+rVV10's orbitals, which they then hold still. Their energies and forces, of which VASP can warn, aren't used.", "search": "Paths were searched with the potential PET-MAD (PET-MAD-S 1.6, learned from r²SCAN without spin), with D3(BJ) added. From 2 choices of reacting atoms it relaxed 101 poses with the bonds half made, tried to climb from 17 of them to saddles, and drove the bonds from 10 other starts, and found 17 paths, repeats included. The choices were of these sorts: GeH₃ goes to the Ga atom and H to the N atom; GeH₃ goes to the N atom and H to the Ga atom. 3 of the lowest paths were then tried in DFT. The record gives one that runs downhill from the gas if there is one, and otherwise the lowest, preferring those without side reactions. Each saddle has a negative curvature in DFT, and was followed down on both sides. A lower path, or another reaction altogether, may exist. Any barrier between the gas and the path's start wasn't searched for in DFT.", "zero_point_terms": "They are harmonic, from the vibrations of 11 atoms at and around the reacting bonds, with all the others held. Each is for r²SCAN+rVV10's own states, and needn't suit a method whose value is between others. DFT's are from central differences of 0.03 Å, which soften the turning of an X–H, so that a free H₂'s or HF's reads up to about 200i cm⁻¹. "}, "known_errors": ["This sort of step missed our check against measurements. Against 3 measured activation energies of hydrides' and HCl's sticking on Si(001) and Ge(001), with zero-point terms added and the lowest of our mechanisms for each, r²SCAN+rVV10 was off by 0.33 eV on average (98% of their mean size), and too low in each. On the same structures the error was 0.26 eV (77%) in HSE06-D3(BJ), 0.21 eV (62%) in rev-vdW-DF2, 0.19 eV (57%) in RPBE. An apparent activation energy of sticking is only a rough measure of the saddle's energy from the gas. These checks, and any counts of repeated searches, are from calculations in our DFT code, another code. On our DFT code's structures for 81 cases, VASP's barriers and energies differed from that code's by a mean 0.016 eV in r²SCAN+rVV10 (1.4% of their mean size), by 0.009 eV or less in HSE06-D3(BJ) and RPBE (under 1%), and by 0.031 eV in rev-vdW-DF2 (3%). In the 38 quickest of 64 cases that were repeated whole, r²SCAN+rVV10's values differed by a median 0.013 eV (1%). But three of those searches ended with another path or site, and had values up to fourfold, or 1.5 eV, apart.", "In 94 random steps of this kind, a second search with two to four times the tries found a path more than 0.1 eV lower, or one with no barrier, in 6, where barriers averaged 1.0 eV. Six slower ones hadn't ended, and neither search can find a mechanism that wasn't among its routes.", "In our DFT code, a finer k-mesh moved barriers and reaction energies by under 0.01 eV on average (under 1%), and by 0.17 eV at most.", "Energies are electronic ones, extrapolated to no smearing, with no zero-point, thermal or entropy terms and no spin–orbit coupling. They hold for this slab and coverage, and the slab's size wasn't varied for this case."], "reacting_bonds": {"site_and_mechanism": "GeH₃ goes to the Ga atom and H to the N atom", "bonds_to_form": ["Ge97–Ga10", "H98–N7"], "bonds_to_break": ["Ge97–H98"]}, "outcome": "Two saddles were found on the path.", "values": [{"quantity": "barrier", "definition": "The energy of saddle 1 less that of the path's start. It's the path's largest rise from a minimum to a later saddle. In rev-vdW-DF2, another of the path's saddles or minima gives a larger value, which is the one given.", "eV": {"r²SCAN+rVV10": 0.7, "HSE06-D3(BJ)": 0.75, "rev-vdW-DF2": 0.69, "RPBE": 0.74}, "agreement": "The slab's 3 methods with dispersion span 0.06 eV, or 9% of r²SCAN+rVV10's value.", "zero_point_term_to_add_eV": {"r²SCAN+rVV10": -0.08}}, {"quantity": "saddle's energy from the gas", "definition": "The energy of saddle 1 less that of the reactants apart. It's negative where the saddle lies below the gas's level.", "eV": {"r²SCAN+rVV10": 0.14, "HSE06-D3(BJ)": 0.12, "rev-vdW-DF2": 0.21, "RPBE": 0.9}, "agreement": "The slab's 3 methods with dispersion agree on the sign, and span 0.09 eV, or 64% of r²SCAN+rVV10's value. RPBE, without dispersion, has the same sign as r²SCAN+rVV10.", "zero_point_term_to_add_eV": {"r²SCAN+rVV10": -0.05}}, {"quantity": "reverse barrier", "definition": "The energy of saddle 1 less that of the path's end. It's the largest such rise on the way back from the path's end.", "eV": {"r²SCAN+rVV10": 1.89, "HSE06-D3(BJ)": 2.01, "rev-vdW-DF2": 1.77, "RPBE": 1.88}, "agreement": "The slab's 3 methods with dispersion span 0.24 eV, or 13% of r²SCAN+rVV10's value.", "zero_point_term_to_add_eV": {"r²SCAN+rVV10": -0.17}}, {"quantity": "largest rise", "definition": "Each method's own largest rise from one state to a later one, between the reactants and the products, among the states that it calculated. In r²SCAN+rVV10 it's from the path's start to saddle 1.", "eV": {"r²SCAN+rVV10": 0.7, "HSE06-D3(BJ)": 0.75, "rev-vdW-DF2": 0.69, "RPBE": 0.9}, "agreement": "The slab's 3 methods with dispersion span 0.06 eV, or 9% of r²SCAN+rVV10's value.", "zero_point_term_to_add_eV": {"r²SCAN+rVV10": -0.08}}, {"quantity": "adsorption energy", "definition": "The energy of the path's start less that of the reactants apart. It's negative where the gas binds, before it reacts. Only places near the reacting sites were searched.", "eV": {"r²SCAN+rVV10": -0.56, "HSE06-D3(BJ)": -0.62, "rev-vdW-DF2": -0.44, "RPBE": 0.16}, "agreement": "The slab's 3 methods with dispersion agree on the sign, and span 0.18 eV, or 32% of r²SCAN+rVV10's value. RPBE, without dispersion, has the opposite sign to r²SCAN+rVV10.", "zero_point_term_to_add_eV": {"r²SCAN+rVV10": 0.03}}, {"quantity": "reaction energy", "definition": "The energy of the path's end less that of the reactants apart. It's negative where the step releases energy. The product is the minimum in which this path ends, and may not be the lowest.", "eV": {"r²SCAN+rVV10": -1.75, "HSE06-D3(BJ)": -1.88, "rev-vdW-DF2": -1.56, "RPBE": -0.98}, "agreement": "The slab's 3 methods with dispersion agree on the sign, and span 0.32 eV, or 18% of r²SCAN+rVV10's value. RPBE, without dispersion, has the same sign as r²SCAN+rVV10.", "zero_point_term_to_add_eV": {"r²SCAN+rVV10": 0.12}}], "rate_constants": {"about": "log₁₀ of rates in s⁻¹ over one saddle at one site, by harmonic transition-state theory. Each takes its method's energies, and r²SCAN+rVV10's quantum vibrations of the atoms that the zero-point terms cover, with those under 50 cm⁻¹ raised to that. The spread is that of the methods with dispersion. It isn't the whole error, since tunnelling, other paths, anharmonic motion and the other atoms' entropy are left out. None is given where a barrier is too low for the theory, or from a molecule that the method binds by under 3kT. They haven't been checked against measurements, and aren't rates of growth or etching.", "tables": [{"of": "From the gas over saddle 1. It's for a free site and an ideal gas at 1 Torr, and holds while adsorbed molecules mostly desorb again. None is given where they would mostly fill the site.", "rates": [{"celsius": 700, "log10_per_second": {"r²SCAN+rVV10": 2.2, "HSE06-D3(BJ)": 2.3, "rev-vdW-DF2": 1.9, "RPBE": -1.7}, "spread_in_decades": 0.4}, {"celsius": 900, "log10_per_second": {"r²SCAN+rVV10": 2.5, "HSE06-D3(BJ)": 2.5, "rev-vdW-DF2": 2.2, "RPBE": -0.8}, "spread_in_decades": 0.3}, {"celsius": 1100, "log10_per_second": {"r²SCAN+rVV10": 2.6, "HSE06-D3(BJ)": 2.7, "rev-vdW-DF2": 2.4, "RPBE": -0.1}, "spread_in_decades": 0.3}]}, {"of": "From the path's start over saddle 1. The molecule can desorb instead, so this doesn't rank gases by how readily they react. In rev-vdW-DF2 another saddle or minimum gives a larger rise, so there the step is probably slower.", "rates": [{"celsius": 700, "log10_per_second": {"r²SCAN+rVV10": 9.3, "HSE06-D3(BJ)": 9.0, "rev-vdW-DF2": 9.6, "RPBE": null}, "spread_in_decades": 0.6}, {"celsius": 900, "log10_per_second": {"r²SCAN+rVV10": 9.8, "HSE06-D3(BJ)": 9.6, "rev-vdW-DF2": 10.1, "RPBE": null}, "spread_in_decades": 0.5}, {"celsius": 1100, "log10_per_second": {"r²SCAN+rVV10": 10.2, "HSE06-D3(BJ)": 10.1, "rev-vdW-DF2": 10.5, "RPBE": null}, "spread_in_decades": 0.4}]}, {"of": "Backwards from the path's end over saddle 1.", "rates": [{"celsius": 700, "log10_per_second": {"r²SCAN+rVV10": 3.9, "HSE06-D3(BJ)": 3.3, "rev-vdW-DF2": 4.5, "RPBE": 3.9}, "spread_in_decades": 1.2}, {"celsius": 900, "log10_per_second": {"r²SCAN+rVV10": 5.4, "HSE06-D3(BJ)": 4.9, "rev-vdW-DF2": 6.0, "RPBE": 5.5}, "spread_in_decades": 1.1}, {"celsius": 1100, "log10_per_second": {"r²SCAN+rVV10": 6.6, "HSE06-D3(BJ)": 6.1, "rev-vdW-DF2": 7.0, "RPBE": 6.6}, "spread_in_decades": 0.9}]}]}, "notes": ["HSE06-D3(BJ)'s exact exchange is on VASP's coarser grid (PRECFOCK = Fast). "], "states": {"about": "All of these are r²SCAN+rVV10's, unless a key names another method. An atom's number is its place in the cell, and a bonded neighbour is any atom within about 1.3 times the sum of the covalent radii, which at a saddle can be a mere contact. Energies count from the surface before the step, with any arriving gas far away. An imaginary wavenumber is from DFT's curvature along a direction that the optimiser's model gave, so its size is roughly a lower limit. Stiff vibrations are the harmonic ones above 1300 cm⁻¹, of the atoms around the reacting bonds alone. A slab's gap and edges are those of the whole thin slab at its k-points, surface states and underside included, so they aren't the material's own. Those points omit Γ, so they can overstate even the slab's gap, and serve only to compare states. Where a molecule has no bound empty level, its LUMO is a state of its box. The dipole is the whole cell's, and is positive where its positive end is on top. Bader's charges are from VASP's smooth valence density, in basins that critic2 found, and in tests lay up to 0.23 e from those of our DFT code (about 6% of Si's, and 10% of H's). ", "in_order": [{"state": "the surface before the step", "is": "a minimum", "bonded_neighbours_Å": {"N7": "Ga5 1.84, Ga10 1.86, Ga25 1.92", "Ga10": "N12 1.84, N7 1.86, N24 1.92"}, "bader_charges_e": {"N7": -1.52, "Ga10": 1.51}, "gap_eV": {"r²SCAN+rVV10": 3.08, "HSE06-D3(BJ)": 3.94}, "band_edges_from_the_vacuum_eV": {"r²SCAN+rVV10": {"highest_filled": -6.2, "lowest_empty": -3.12}, "HSE06-D3(BJ)": {"highest_filled": -6.65, "lowest_empty": -2.7}}, "dipole_e_Å": 0.04}, {"state": "the arriving gas", "is": "a molecule of GeH₄", "lengths_Å": {"Ge97–H98": 1.52}, "stiff_vibrations_per_cm": [2158, 2172, 2174, 2178], "bonded_neighbours_Å": {"Ge97": "H98 1.52, H99 1.52, H100 1.52, H101 1.52", "H98": "Ge97 1.52"}, "bader_charges_e": {"Ge97": 1.25, "H98": -0.31}, "homo_lumo_gap_eV": {"r²SCAN+rVV10": 8.41, "HSE06-D3(BJ)": 8.65}}, {"state": "the path's start", "is": "a minimum", "energy_eV": -0.56, "lengths_Å": {"Ge97–Ga10": 4.93, "H98–N7": 3.47, "Ge97–H98": 1.53}, "stiff_vibrations_per_cm": [1990, 2010, 2146, 2176], "bonded_neighbours_Å": {"N7": "Ga5 1.85, Ga10 1.85, Ga25 1.92", "Ga10": "N12 1.84, N7 1.85, N24 1.92", "Ge97": "H100 1.52, H98 1.53, H101 1.54, H99 1.55", "H98": "Ge97 1.53"}, "bader_charges_e": {"N7": -1.54, "Ga10": 1.51, "Ge97": 1.34, "H98": -0.3, "sum over the atoms from the gas": 0.05}, "gap_eV": {"r²SCAN+rVV10": 3.03, "HSE06-D3(BJ)": 3.88}, "dipole_e_Å": 0.29}, {"state": "saddle 1", "is": "a saddle", "energy_eV": 0.14, "lengths_Å": {"Ge97–Ga10": 4.43, "H98–N7": 1.59, "Ge97–H98": 1.62}, "angles_deg": {"H98–Ge97–Ga10": 14, "Ge97–H98–N7": 129}, "imaginary_wavenumber_per_cm": 971, "stiff_vibrations_per_cm": [1615, 1709, 1831, 2061], "bonded_neighbours_Å": {"N7": "Ga10 1.86, Ga5 1.88, Ga25 1.94", "Ga10": "N12 1.83, N7 1.86, N24 1.90", "Ge97": "H100 1.54, H101 1.60, H99 1.61, H98 1.62", "H98": "Ge97 1.62"}, "bader_charges_e": {"N7": -1.5, "Ga10": 1.52, "Ge97": 0.99, "H98": 0.04, "sum over the atoms from the gas": -0.01}, "gap_eV": {"r²SCAN+rVV10": 2.82, "HSE06-D3(BJ)": 3.6}, "dipole_e_Å": 0.24, "other_bonds_since_the_reactants": "Ga9–H101 formed"}, {"state": "intermediate 1", "is": "a minimum", "energy_eV": -1.16, "lengths_Å": {"Ge97–Ga10": 4.79, "H98–N7": 1.02, "Ge97–H98": 2.55}, "stiff_vibrations_per_cm": [1504, 1608, 1953, 3377], "bonded_neighbours_Å": {"N7": "H98 1.02, Ga10 1.89, Ga5 1.96, Ga25 1.98", "Ga10": "N12 1.82, N24 1.87, N7 1.89", "Ge97": "H100 1.57, H101 1.72, H99 1.77", "H98": "N7 1.02"}, "bader_charges_e": {"N7": -1.5, "Ga10": 1.53, "Ge97": 0.7, "H98": 0.42, "sum over the atoms from the gas": -0.02}, "gap_eV": {"r²SCAN+rVV10": 2.69, "HSE06-D3(BJ)": 3.48}, "dipole_e_Å": 0.11, "other_bonds_since_the_reactants": "Ga5–H99 and Ga9–H101 formed"}, {"state": "saddle 2", "is": "a saddle", "energy_eV": -0.46, "lengths_Å": {"Ge97–Ga10": 3.58, "H98–N7": 1.02, "Ge97–H98": 2.65}, "angles_deg": {"H98–Ge97–Ga10": 43, "Ge97–H98–N7": 106}, "stiff_vibrations_per_cm": [1537, 1864, 1963, 3401], "bonded_neighbours_Å": {"N7": "H98 1.02, Ga10 1.91, Ga25 1.93, Ga5 1.97", "Ga10": "N12 1.84, N24 1.91, N7 1.91", "Ge97": "H100 1.57, H101 1.59, H99 1.83, Ga5 2.83", "H98": "N7 1.02"}, "bader_charges_e": {"N7": -1.5, "Ga10": 1.53, "Ge97": 0.62, "H98": 0.42, "sum over the atoms from the gas": -0.06}, "gap_eV": {"r²SCAN+rVV10": 2.25, "HSE06-D3(BJ)": 2.95}, "dipole_e_Å": -0.23, "other_bonds_since_the_reactants": "Ga5–Ge97 and Ga5–H99 formed, and Ge97–H99 parted"}, {"state": "the path's end", "is": "a minimum", "energy_eV": -1.75, "lengths_Å": {"Ge97–Ga10": 2.42, "H98–N7": 1.02, "Ge97–H98": 3.71}, "stiff_vibrations_per_cm": [2010, 2058, 2097, 3440], "bonded_neighbours_Å": {"N7": "H98 1.02, Ga5 1.90, Ga25 1.97, Ga10 2.07", "Ga10": "N12 1.89, N24 2.00, N7 2.07, Ge97 2.42", "Ge97": "H101 1.53, H100 1.54, H99 1.54, Ga10 2.42", "H98": "N7 1.02"}, "bader_charges_e": {"N7": -1.49, "Ga10": 1.27, "Ge97": 0.82, "H98": 0.43, "sum over the atoms from the gas": 0.24}, "gap_eV": {"r²SCAN+rVV10": 2.6, "HSE06-D3(BJ)": 3.41}, "dipole_e_Å": -0.03}]}, "structures": {"about": "Positions in Å of the reacting groups and the atoms that hold them, with the vacuum along +z. The slab is periodic in its plane, so two bonded atoms may be printed a cell apart. The minima and saddles are r²SCAN+rVV10's.", "the path's start": "Ga5 4.74 2.73 13.50; N7 4.58 4.57 13.66; Ga9 0.77 5.30 13.51; Ga10 6.25 5.33 13.45; N12 6.45 7.14 13.68; N24 7.34 4.56 12.08; Ga25 3.66 5.20 12.10; Ge97 2.52 3.29 15.93; H98 3.44 4.02 16.90; H99 3.38 2.31 15.10; H100 1.43 2.51 16.66; H101 1.88 4.35 15.02", "saddle 1": "Ga5 4.70 2.70 13.55; N7 4.63 4.58 13.63; Ga9 0.79 5.27 13.57; Ga10 6.30 5.35 13.42; N12 6.46 7.16 13.68; N24 7.35 4.56 12.06; Ga25 3.65 5.20 12.08; Ge97 2.91 3.92 15.88; H98 4.03 4.80 15.09; H99 3.36 2.57 15.13; H100 2.30 3.46 17.22; H101 1.61 4.31 15.04", "saddle 2": "Ga5 4.68 2.61 13.73; N7 4.56 4.56 13.54; Ga9 0.71 5.33 13.45; Ga10 6.32 5.29 13.54; N12 6.44 7.12 13.69; N24 7.31 4.55 12.09; Ga25 3.61 5.22 12.00; Ge97 5.11 3.50 16.39; H98 4.09 4.90 14.39; H99 4.11 2.43 15.29; H100 4.91 2.34 17.43; H101 3.71 4.20 16.64", "the path's end": "Ga5 4.77 2.66 13.44; N7 4.61 4.54 13.64; Ga9 0.73 5.34 13.43; Ga10 6.55 5.23 13.82; N12 6.43 7.11 13.66; N24 7.31 4.56 12.10; Ga25 3.66 5.22 12.06; Ge97 7.55 4.22 15.79; H98 4.12 4.80 14.50; H99 6.47 3.66 16.73; H100 8.47 3.02 15.48; H101 8.39 5.20 16.63"}, "run_times": ["relaxations with the learned potential PET-MAD and D3(BJ) (96 atoms): 31 s on 8 vCPUs (Intel Xeon).", "search for the step's paths with the learned potential PET-MAD and D3(BJ) (101 atoms): 1,618 s on 16 vCPUs (AMD EPYC).", "r²SCAN+rVV10 relaxation in VASP, with the learned potential PET-MAD choosing the steps, 4 runs (96 to 101 atoms): 1,205 to 2,170 s each on 32 vCPUs (AMD EPYC, Intel Xeon).", "r²SCAN+rVV10 single point in VASP, after a rough start in RPBE, 9 runs (96 to 101 atoms): 427 to 939 s each on 32 vCPUs (AMD EPYC, Intel Xeon).", "r²SCAN+rVV10 relaxation of a molecule in VASP, with the learned potential PET-MAD choosing the steps (5 atoms): 126 s on 8 vCPUs (Intel Xeon).", "r²SCAN+rVV10 single point of a molecule in VASP, after a rough start in RPBE (5 atoms): 117 s on 8 vCPUs (AMD EPYC).", "r²SCAN+rVV10 search for saddles and their ends in VASP, with the learned potential PET-MAD choosing the steps (101 atoms): 20,699 s on 32 vCPUs (AMD EPYC).", "rev-vdW-DF2 single point of a molecule in VASP, after a rough start in RPBE (5 atoms): 62 s on 8 vCPUs (AMD EPYC).", "RPBE single point of a molecule in VASP, after a rough start in RPBE (5 atoms): 32 s on 8 vCPUs (AMD EPYC).", "HSE06-D3(BJ) single point of a molecule in VASP, after a rough start in RPBE (5 atoms): 39 s on 8 vCPUs (AMD EPYC).", "rev-vdW-DF2 single point in VASP, after a rough start in RPBE, 6 runs (96 to 101 atoms): 319 to 504 s each on 32 vCPUs (AMD EPYC, Intel Xeon).", "RPBE single point in VASP, after a rough start in RPBE, 6 runs (96 to 101 atoms): 197 to 485 s each on 32 vCPUs (AMD EPYC).", "HSE06-D3(BJ) single point in VASP, after a rough start in RPBE, 6 runs (96 to 101 atoms): 3,100 to 7,332 s each on 32 vCPUs (AMD EPYC, Intel Xeon).", "r²SCAN+rVV10 force constants by finite differences in VASP, 6 runs (96 to 101 atoms): 7,113 to 16,888 s each on 32 vCPUs (AMD EPYC, Intel Xeon).", "r²SCAN+rVV10 force constants by finite differences in VASP (5 atoms): 943 s on 8 vCPUs (AMD EPYC)."]}